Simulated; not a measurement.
{"formula": "BaCaMgF6", "space_group": "P-31c", "property": "refractive index and optical absorption", "method": {"name": "r²SCAN by independent particles, moved to HSE06's gap, without excitons, local fields, phonons or spin–orbit coupling", "program": "dft", "known_error": "In our tests on 54 crystals with direct gaps over 1.2 eV, it missed the refractive index measured below the gap by 3% on average, while Abbe numbers were about a quarter too high, and absorption near the edge was often only half the measured."}, "notes": ["The onsets rest on HSE06's gap, which is too narrow in such halides, and leave out excitons, which lower a real edge and so take back part of that error. In our tests on five, that gap lay from 1.5 eV under the measured edge of absorption to 0.3 above it.", "The remaining notes are on the crystal's structure and ground state.", "The gap of a halide in r²SCAN is typically 25 to 35% too narrow, by our tests."], "values": {"refractive_index_at_long_wavelengths": 1.41, "electronic_permittivity": 2.0, "refractive_index_at_589_nm": 1.42, "refractive_index_at_589_nm_by_polarisation": {"across c": 1.42, "along c": 1.41}, "birefringence_at_long_wavelengths": 0.008, "birefringence_at_589_nm": 0.008, "abbe_number": 99, "onset_of_direct_absorption_at_1_per_μm_eV": 9.09, "onset_above_band_gap_eV": 0.23, "onset_of_direct_absorption_at_10_per_μm_eV": 9.66, "direct_absorption_at_589_nm_per_μm": 0, "efficiency_of_an_ideal_solar_cell_0.5_μm_thick_by_direct_absorption_percent": 0.0}, "structure": {"cell": {"a": 5.649, "c": 10.852}, "sites": [["Ba", "2b", 0, 0, 0], ["Ca", "2c", "1/3", "2/3", 0.25], ["Mg", "2d", "2/3", "1/3", 0.25], ["F", "12i", 0.0322, 0.3843, 0.6464]], "relaxed_in": "r²SCAN", "starting_structure": "a calculated one from the Alexandria database"}, "ground_state": {"method": "r²SCAN", "program": "dft", "energy_above_hull_meV_per_atom": 76, "magnetic_order": "none"}, "notes_on_the_results": {"notes": ["Every transition is moved up by 1.33 eV, which makes the least direct gap 8.87 eV, as in HSE06. That is also its band gap.", "The transition across r²SCAN's least direct gap, at Γ, is weak: its Kane energy 2|p|²/m is 0.16 eV, as a mean over polarisations (0.00 across c and 0.47 along c). The first transition at that point whose mean Kane energy is 1 eV or more lies 0.22 eV higher.", "The polarisations' onsets lie close together: their spread, from where one reaches 1 per μm to where all do, is 0.06 eV.", "Up to 16 eV, the mean ε₂, smoothed, has peaks of 2.3 at 12.2 eV and 2.2 at 13.4 eV."]}, "run_times": {"this_property": ["HSE06 single point (18 atoms, 32 k-points): 19 s on 16 vCPUs (AMD EPYC).", "r²SCAN single point with independent-particle optics, 2 runs (18 atoms, 75 k-points): 18 s (1 k-point for the optics, 69 empty bands) and 9.0 min (95 empty bands) on 4 vCPUs (AMD EPYC).", "Together these used 42 vCPU-minutes."]}}